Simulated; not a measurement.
{"formula": "TaIr3", "space_group": "Pm-3m", "property": "surface energy and work function", "of": {"face": "(1 1 0)", "terminations": ["TaIr, with 2 Ir at 1.38 Å beneath it as cut", "2 Ir, with TaIr at 1.38 Å beneath it as cut"]}, "method": {"name": "r²SCAN on a slab", "program": "dft", "known_error": "In our r²SCAN tests, work functions were 0.2 eV too low on average and up to 0.7 (37 faces of 16 crystals), and five elements' mean surface energies within 21% of measurement; compounds' are untested."}, "notes": ["The surface stress is rough: in our test on one face of a metal, it went from 0.8 to 1.9 N/m with the mesh and the thickness.", "The cut breaks 27.9 Ir–Ir (2.76 Å) and 27.9 Ta–Ir (2.76 Å) bonds per nm², for the two new faces together.", "The slab's two sides differ, so its energy and stress are their means, and any pair of numbers is in the order of the terminations.", "The slab is bare and stoichiometric. A learned potential (PET-OMat) chose its cut and starting positions, from which r²SCAN relaxed it, with its middle held. A reconstruction may have been missed, and no other thickness was tried.", "The values leave out spin–orbit coupling."], "values": {"mean_surface_energy_J_per_m2": 3.41, "work_function_eV": [3.97, 4.49], "mean_tensile_surface_stress_averaged_over_directions_N_per_m": 2.2, "outer_atoms_move_out_from_slab_middle_A": [{"Ir": -0.13, "Ta": -0.18}, {"Ir": -0.13}]}, "structure": {"cell": {"a": 3.898}, "sites": [["Ta", "1a", 0, 0, 0], ["Ir", "3c", 0, 0.5, 0.5]], "relaxed_in": "r²SCAN", "starting_structure": "a measured one from the Crystallography Open Database", "slab": {"atoms": 24, "thickness_A": 16.5, "surface_cell": {"a": 3.9, "b": 5.51, "gamma": 90.0}}}, "ground_state": {"method": "r²SCAN", "program": "dft", "energy_above_hull_meV_per_atom": 0, "magnetic_order": "none"}, "notes_on_the_results": {"notes": ["Another cut of this face gives 3.43 J/m²."]}, "run_times": {"this_property": ["The learned potential PET-OMat, first guess at the structure, which DFT may not use (4 atoms): 6 s on 4 vCPUs (AMD EPYC).", "The learned potential PET-OMat, screening and relaxations of candidate slabs, 3 runs (at most 112 atoms): from 17 s (1 face) to 72 s (8 faces) on 16 vCPUs (AMD EPYC), summing to 1.9 min.", "r²SCAN relaxation in a fixed cell, 5 runs (cell with vacuum): from 44 s (16 atoms, 100 k-points, 3 steps) to 6.0 min (48 atoms, 35 k-points, 3 steps) on 16 vCPUs (AMD EPYC), summing to 11 min.", "r²SCAN single point, 4 runs (cell with vacuum): from 23 s (28 atoms, 100 k-points) to 2.1 min (48 atoms, 70 k-points) on 16 vCPUs (AMD EPYC), summing to 4.7 min.", "r²SCAN single point, 6 runs: from 8 s (4 atoms, 3,332 k-points) to 1.8 min (8 atoms, 1,680 k-points) on 4 vCPUs (AMD EPYC), summing to 4.2 min.", "Together these used 5.1 vCPU-hours.", "These runs were for 5 cuts of its faces together."]}}